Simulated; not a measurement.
{"formula": "Rb2Tl2SnBr6", "space_group": "C2/m", "property": "spin–orbit splittings at the band edges", "method": {"name": "r²SCAN with spin–orbit coupling", "program": "dft", "known_error": "In our tests on 11 semiconductors with no atom heavier than tellurium, r²SCAN's split-off energies were typically 5% under the measured ones (in Carrier and Wei, arXiv:cond-mat/0403409), while its gaps are usually too narrow, and its spin splittings have had only one test against measurement (Sakano et al., arXiv:1205.3005)."}, "notes": ["The bands, and so the gap, were made self-consistent with spin–orbit coupling, with no atom moved.", "The crystal has an inversion, which with time reversal keeps every level twofold, so no band's spins are split.", "Coordinates of k are in the reciprocal axes of the conventional cell.", "The remaining notes are on the crystal's structure and ground state.", "Without spin–orbit coupling, the gap in r²SCAN+rVV10 of a halide of Tl or Pb is typically about 10% too narrow.", "With spin–orbit coupling a gap in r²SCAN+rVV10 is usually too narrow, so it needn't be nearer the real one than the gap without."], "values": {"r²SCAN_gap_without_the_coupling_eV": 2.81, "r²SCAN_gap_with_the_coupling_eV": 2.56, "valence_top_at": "near k = (0.02, 0.52, −0.02)", "conduction_bottom_at": "zone-boundary point k = (0, 1, 0)", "valence_spin_splitting_meV": 0, "valence_spin_splitting_coefficient_α_eV_Å": 0, "conduction_spin_splitting_meV": 0, "conduction_spin_splitting_coefficient_α_eV_Å": 0}, "structure": {"cell": {"a": 8.532, "b": 13.721, "c": 7.676, "beta": 110.33}, "sites": [["Rb", "4g", 0, 0.3422, 0], ["Tl", "4h", 0, 0.1822, 0.5], ["Sn", "2a", 0, 0, 0], ["Br", "4i", 0.2024, 0, 0.7497], ["Br", "8j", 0.2277, 0.1524, 0.2352]], "relaxed_in": "r²SCAN+rVV10", "starting_structure": "a calculated one from the Alexandria database"}, "ground_state": {"method": "r²SCAN+rVV10", "program": "dft", "energy_above_hull_meV_per_atom": 59, "magnetic_order": "none"}, "notes_on_the_results": {"notes": ["Without the coupling, neither edge is a threefold level that lies clear of the other bands, so no split-off energy is given."]}, "run_times": {"this_property": ["r²SCAN single point, 2 runs (11 atoms): 14 s (3×3×3 k-mesh) and 21 s (96 k-points) on 4 vCPUs (Intel Xeon).", "r²SCAN single point with band energies, 2 runs (11 atoms, 3×3×3 k-mesh): 15 s (bands at 43 k-points) and 17 s (bands at 81 k-points) on 16 vCPUs (Intel Xeon).", "r²SCAN single point with band energies (11 atoms, 3×3×3 k-mesh, bands at 15 k-points): 17 s on 4 vCPUs (Intel Xeon).", "r²SCAN+SOC single point with band energies (11 atoms, 3×3×3 k-mesh, with a search for the band edges over many further k-points): 12 s on 16 vCPUs (Intel Xeon).", "Together these used 15 vCPU-minutes."]}}